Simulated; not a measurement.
{"formula": "SiC", "space_group": "P3m1", "property": "piezoelectric response", "method": {"name": "r²SCAN, from the Berry phases and stresses of strained cells, the Born charges and the vibrations at Γ, at 0 K", "program": "dft", "known_error": "In our tests of r²SCAN on three crystals like wurtzite, d₃₃ was 2 to 20% from the measured one, and a soft crystal's coefficients, or those whose electrons' and atoms' parts largely cancel, can be much further off."}, "notes": ["The coefficients are the independent ones of one domain, in Voigt's notation, with x along a and y in the plane of a and b. e is for a held strain, and d for a free crystal. Both change sign in the inverted crystal.", "The remaining notes are on the crystal's structure and ground state.", "The gap in r²SCAN is typically 20 to 30% too narrow, by our tests."], "caution": "Some of these results are doubtful; see the notes after them.", "values": {"largest_longitudinal_e_C_per_m2": 0.03, "largest_longitudinal_d_pC_per_N": 0.1, "largest_shear_d_pC_per_N": 0.2, "size_of_hydrostatic_d_pC_per_N": 0.0, "largest_longitudinal_g_mV_m_per_N": 0.9, "largest_thickness_coupling_k2_percent": 0.0, "largest_shear_thickness_coupling_k2_percent": 0.0, "largest_clamped_film_e31f_C_per_m2": 0.02, "largest_harvesting_figure_GPa": 0.01, "e_C_per_m2": {"e15": 0.03, "e22": -0.01, "e31": 0.0, "e33": 0.02}, "d_pC_per_N": {"d15": 0.2, "d22": 0.0, "d31": 0.0, "d33": 0.0}, "elastic_constants_GPa": {"C11": 523, "C12": 110, "C13": 52.1, "C33": 576, "C44": 175, "C14": 7.9}}, "structure": {"cell": {"a": 3.079, "c": 52.865}, "sites": [["Si", "1a", 0, 0, 0], ["Si", "1a", 0, 0, 0.0953], ["Si", "1a", 0, 0, 0.238], ["Si", "1a", 0, 0, 0.4285], ["Si", "1a", 0, 0, 0.5238], ["Si", "1a", 0, 0, 0.7142], ["Si", "1a", 0, 0, 0.8095], ["Si", "1b", "1/3", "2/3", 0.0477], ["Si", "1b", "1/3", "2/3", 0.1905], ["Si", "1b", "1/3", "2/3", 0.3333], ["Si", "1b", "1/3", "2/3", 0.4761], ["Si", "1b", "1/3", "2/3", 0.619], ["Si", "1b", "1/3", "2/3", 0.7619], ["Si", "1b", "1/3", "2/3", 0.9048], ["Si", "1c", "2/3", "1/3", 0.1429], ["Si", "1c", "2/3", "1/3", 0.2856], ["Si", "1c", "2/3", "1/3", 0.3809], ["Si", "1c", "2/3", "1/3", 0.5714], ["Si", "1c", "2/3", "1/3", 0.6667], ["Si", "1c", "2/3", "1/3", 0.8571], ["Si", "1c", "2/3", "1/3", 0.9524], ["C", "1a", 0, 0, 0.0357], ["C", "1a", 0, 0, 0.131], ["C", "1a", 0, 0, 0.2738], ["C", "1a", 0, 0, 0.4642], ["C", "1a", 0, 0, 0.5595], ["C", "1a", 0, 0, 0.7499], ["C", "1a", 0, 0, 0.8453], ["C", "1b", "1/3", "2/3", 0.0835], ["C", "1b", "1/3", "2/3", 0.2262], ["C", "1b", "1/3", "2/3", 0.3691], ["C", "1b", "1/3", "2/3", 0.512], ["C", "1b", "1/3", "2/3", 0.6548], ["C", "1b", "1/3", "2/3", 0.7977], ["C", "1b", "1/3", "2/3", 0.9406], ["C", "1c", "2/3", "1/3", 0.1786], ["C", "1c", "2/3", "1/3", 0.3213], ["C", "1c", "2/3", "1/3", 0.4166], ["C", "1c", "2/3", "1/3", 0.6071], ["C", "1c", "2/3", "1/3", 0.7024], ["C", "1c", "2/3", "1/3", 0.8928], ["C", "1c", "2/3", "1/3", 0.9881]], "relaxed_in": "r²SCAN", "starting_structure": "a calculated one from the Materials Project"}, "ground_state": {"method": "r²SCAN", "program": "dft", "energy_above_hull_meV_per_atom": 0, "magnetic_order": "none"}, "notes_on_the_results": {"notes": ["The longitudinal e is largest in size along (x, y, z) = (0.00, −0.77, 0.64), at +0.03 C/m². Of that, +0.39 comes from the electrons with the atoms held, and −0.36 from the atoms' shifts, to which the vibration at 800 cm⁻¹ (70% C and 30% Si, by kinetic energy) gives −0.35.", "A plate's most nearly longitudinal thickness vibration has a coupling k² of under 0.1%, however the plate is cut. A shear thickness vibration's k² is under 0.1% in any cut.", "In a film that its substrate holds in the plane, the transverse coefficient e₃₁,f, which is the charge on its faces for a stretch in the plane, is up to 0.02 C/m² in size, with the film's normal along (x, y, z) = (0.00, 0.83, 0.56). The harvesting figure e₃₁,f²/ε is under 0.1 GPa.", "In size, the largest longitudinal d is 0.1 pC/N, along (x, y, z) = (0.00, −0.80, 0.60). The largest voltage coefficient g of a plate with electrodes on its faces, which is d over the free crystal's permittivity, both along its normal, is 0.9 mV m/N, along (x, y, z) = (0.00, −0.80, 0.59). The largest shear coefficient of any cut is 0.2 pC/N in size, with the field along a, and the shear in a plane that contains the field. The hydrostatic coefficient, which is the polarisation that an equal pressure on all sides gives, is 0.0 pC/N in size. For a field along the polar axis, in whichever sense gives the larger result, the least of the three principal strain coefficients is 0.0 pC/N. That is no further from zero than its error of 0.8 pC/N, so its sign isn't settled.", "No total e here reaches 0.1 C/m², and two programs' values can differ by 0.02 C/m², so e and the figures that follow from it are rough."]}, "run_times": {"this_property": ["r²SCAN DFPT Γ-point phonons, permittivity and Born charges with their ground state (42 atoms, 64 k-points, further k-points of its own for the field's response): 2.0 min on 16 vCPUs (AMD EPYC).", "r²SCAN single point with Berry-phase polarisation, 5 runs (42 atoms, 64 k-points): 10 to 17 s each on 16 vCPUs, summing to 65 s.", "Together these used 50 vCPU-minutes."]}}